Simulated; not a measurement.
{"formula": "BiNbO4", "space_group": "Pnna", "property": "relaxed structure and ground state", "method": {"name": "PBE", "program": "dft", "in_general": "The crystal is relaxed with density functional theory in a plane-wave PAW code, using PBE, a GGA functional, with spin. DFT starts from a learned potential's guess (PET-MAD or PET-OMat) where that lies near the starting structure, and from the starting structure too where the guess goes far. A few collinear magnetic orders are tried wherever a moment survives, and the relaxation keeps the starting symmetry unless such an order lowers it. All this is at 0 K, for perfectly ordered crystals, without zero-point energy, spin–orbit coupling, a Hubbard U or long-range dispersion forces.", "caveats": ["Spin–orbit coupling, which is left out, may narrow this gap. In our tests on 266 insulators with bismuth, pooled over methods from PBE and r²SCAN to hybrids and G₀W₀, it took 0.45 eV off the gap in the median, and up to 1.7."]}, "values": {"volume_Å3_per_atom": 14.5, "density_g_per_cm3": 6.98, "formation_energy_eV_per_atom": -2.11, "band_gap_eV": 3.05, "least_direct_gap_eV": 3.13, "magnetic_order": "none"}, "structure": {"cell": {"a": 5.806, "b": 11.807, "c": 5.076}, "sites": [["Bi", "4c", 0.25, 0, 0.2142], ["Nb", "4d", 0.6503, 0.25, 0.25], ["O", "8e", 0.0805, 0.0988, 0.9113], ["O", "8e", 0.148, 0.6951, 0.0031]], "relaxed_in": "PBE", "starting_structure": "a measured one from the Crystallography Open Database", "before_relaxation": {"space_group": "Pnna", "cell": {"a": 5.683, "b": 11.717, "c": 4.985}, "sites": [["Bi", "4c", 0.25, 0, 0.2186], ["Nb", "4d", 0.6502, 0.25, 0.25], ["O", "8e", 0.083, 0.097, 0.907], ["O", "8e", 0.145, 0.686, 0.005]]}}, "measured": ["Measured at an unlisted temperature: a = 5.683 Å, b = 11.717 Å and c = 4.985 Å (Lee et al., Journal of Solid State Chemistry 174, 310, 2003; COD 1532718). The relaxed volume is 4.8% larger. In the measured cell, the relaxed fractional coordinates put every atom within 0.11 Å of its measured place."], "notes_on_the_results": {"notes": ["Relaxed BiNbO₄: space group Pnna, 24 atoms in the primitive cell, 14.50 Å³ per atom, 6.98 g/cm³", "Neighbours: Bi has 6 O (2 at 2.17, 2 at 2.33 and 2 at 2.78 Å). Nb has 6 O (2 at 1.86, 2 at 2.01 and 2 at 2.23 Å) [NbO₆ octahedron, uneven bonds, angles 78 to 102°]. O1 has 1 Nb at 2.01 Å and 2 Bi at 2.17 and 2.33 Å. O2 has 2 Nb at 1.86 and 2.23 Å (141° apart) and 1 Bi at 2.78 Å. The shortest Bi–Bi distance is 3.63 Å, Bi–Nb 3.76 Å and Nb–Nb 3.86 Å.", "Formation energy: −2.110 eV per atom, from rhombohedral Bi (space group R-3m), bcc Nb (space group Im-3m) and O₂ molecules.", "Magnetism: no moments survive from a start with parallel spins.", "Band gap (PBE): 3.05 eV, indirect, from Γ to a point near k = (0.24, 0, 0). At their nearest, the two edges' k-points lie 0.26 Å⁻¹ apart. The least direct gap is 3.13 eV, at a point near k = (0.11, 0, 0). Spin–orbit coupling, which is left out, may narrow this gap. In our tests on 266 insulators with bismuth, pooled over methods from PBE and r²SCAN to hybrids and G₀W₀, it took 0.45 eV off the gap in the median, and up to 1.7. Here k is in the reciprocal axes of the conventional cell."]}, "run_times": {"this_calculation": ["PBE single point, 2 runs (24 atoms): 22 s (24 k-points, spin-polarised) and 25 s (120 k-points) on 4 vCPUs (Intel Xeon).", "PBE relaxation (24 atoms, 24 k-points, 9 steps): 24 s on 4 vCPUs (Intel Xeon).", "PBE single point with band energies (24 atoms, 24 k-points, bands at 57 k-points): 5 s on 16 vCPUs (AMD EPYC).", "PBE single point with band energies, 4 runs (24 atoms, 24 k-points): from 24 s (bands at 17 k-points) to 79 s (bands at 31 k-points) on 4 vCPUs (Intel Xeon), summing to 3.2 min.", "Together these used 19 vCPU-minutes."]}}